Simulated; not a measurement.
{"series": "A free film of polar orthorhombic (Pca2₁) Hf0.5Zr0.5O2 with (010) faces, 2 layers of cations thick, at its crystal's own lattice, with both faces ended alike", "what_changes": "the ending", "about": "These values are gathered from the members' own records, and the series may have further members that aren't given here. A pair of members is compared in the methods that have both. The methods disagree on it if two put it in opposite orders, each by more than any stated margin, and it's otherwise too close to tell if one is within that margin. Signs are counted likewise. A percentage is null where the mean size is within the margin. Agreement between methods doesn't show that they're right.", "quantities": [{"quantity": "the film's gap, in eV", "methods_and_checks": [{"for": ["bare"], "about": "Single points, in VASP unless another code is named, on r²SCAN+rVV10 structures that the learned potential PET-MAD searched, at 0 K with static nuclei. One-shot HSE06 is HSE06's energy and levels on r²SCAN+rVV10's orbitals, without self-consistency. The crystals' ionisation energies in HSE06, one-shot or self-consistent, against 9 from photoemission on oxides and GaN: 7% off on average (our mark is 10%), and 3 are too large in size; the changes between them are 71% off (mark 50%), and 24 of 27 go the right way. This missed our marks. A search with twice the effort, from another seed, found a lower form, by over 0.02 J/m², in 0 of 40 bare films that keep their phase. The largest gain was 0.00 J/m², or 0% of their mean surface energy. The records give the forms so found, but a film with no such start may have missed as much. One-shot gaps are wider than self-consistent ones by 10% in TiO2, 32% in CeO2, and within 5% of them in our other compounds that had both."}, {"for": ["2 × (H2O taken up) on each face"], "about": "Single points, in VASP unless another code is named, on r²SCAN+rVV10 structures that the learned potential PET-MAD searched, at 0 K with static nuclei. One-shot HSE06 is HSE06's energy and levels on r²SCAN+rVV10's orbitals, without self-consistency. The crystals' ionisation energies in HSE06, one-shot or self-consistent, against 9 from photoemission on oxides and GaN: 7% off on average (our mark is 10%), and 3 are too large in size; the changes between them are 71% off (mark 50%), and 24 of 27 go the right way. This missed our marks. A search with twice the effort, from another seed, found a lower form, by over 0.02 J/m², in 3 of 34 films with an ending or moved ions that keep their phase. The largest gain was 0.09 J/m², or 8% of their mean surface energy. The records give the forms so found, but a film with no such start may have missed as much. With hydrogen on the faces, the levels depend on which of several nearly tied arrangements is lowest. In 33 of our first 94 watered films with several forms, those within 0.1 eV of each other differed by over 0.5 eV in the vacuum's step, and by up to 1.9 eV, or 30% of an ionisation energy. One-shot gaps are wider than self-consistent ones by 10% in TiO2, 32% in CeO2, and within 5% of them in our other compounds that had both."}, {"for": ["2 × (O replaced by 2 F) on each face"], "about": "Single points, in VASP unless another code is named, on r²SCAN+rVV10 structures that the learned potential PET-MAD searched, at 0 K with static nuclei. One-shot HSE06 is HSE06's energy and levels on r²SCAN+rVV10's orbitals, without self-consistency. The crystals' ionisation energies in HSE06, one-shot or self-consistent, against 9 from photoemission on oxides and GaN: 7% off on average (our mark is 10%), and 3 are too large in size; the changes between them are 71% off (mark 50%), and 24 of 27 go the right way. This missed our marks. A search with twice the effort, from another seed, found a lower form, by over 0.02 J/m², in 3 of 34 films with an ending or moved ions that keep their phase. The largest gain was 0.09 J/m², or 8% of their mean surface energy. The records give the forms so found, but a film with no such start may have missed as much. One-shot gaps are wider than self-consistent ones by 10% in TiO2, 32% in CeO2, and within 5% of them in our other compounds that had both."}], "members": [{"member": "bare", "note": "A film that we count as having left this phase is 0.45 J/m² lower in r²SCAN+rVV10. Any faces with which it leaves its phase are passed over, so its faces needn't be those that it has at other thicknesses. It's so thin that its middle lacks one of the crystal's sorts of anion, so our marks don't show whether it keeps the crystal's polarisation, and no shift is given.", "r²SCAN+rVV10": 3.94, "one-shot HSE06": 5.06, "HSE06": 4.97}, {"member": "2 × (H2O taken up) on each face", "note": "A film that we count as having left this phase is 0.11 J/m² lower in r²SCAN+rVV10. Any faces with which it leaves its phase are passed over, so its faces needn't be those that it has at other thicknesses. The bare film that its change counts from is only metastable, 0.45 J/m² over one that has left the phase, in r²SCAN+rVV10. It's so thin that its middle lacks one of the crystal's sorts of anion, so our marks don't show whether it keeps the crystal's polarisation, and no shift is given.", "r²SCAN+rVV10": 5.09, "one-shot HSE06": 6.45, "HSE06": 6.32}, {"member": "2 × (O replaced by 2 F) on each face", "note": "A film that we count as having left this phase is 0.13 J/m² lower in r²SCAN+rVV10. Any faces with which it leaves its phase are passed over, so its faces needn't be those that it has at other thicknesses. It lies on another cut of the crystal than the one that breaks the fewest bonds, on which it ended higher or left its phase. Like films may lie on either cut, and a difference between them can be mainly due to that. The bare film that its change counts from lies on another cut of the crystal, so that change includes rearranging the film from one cut to the other. The bare film that its change counts from is only metastable, 0.45 J/m² over one that has left the phase, in r²SCAN+rVV10. It's so thin that its middle lacks one of the crystal's sorts of anion, so our marks don't show whether it keeps the crystal's polarisation, and no shift is given.", "r²SCAN+rVV10": 4.87, "one-shot HSE06": 6.18, "HSE06": 6.09}], "agreement": {"margin": 0.05, "all methods": {"on_each_member's_sign": {"agree": 3, "disagree": 0}, "on_each_pair's_order": {"agree": 3, "disagree": 0}}, "one-shot HSE06 against r²SCAN+rVV10": {"on_each_member's_sign": {"agree": 3, "disagree": 0}, "on_each_pair's_order": {"agree": 3, "disagree": 0}, "mean_difference": 1.26, "mean_absolute_difference_as_percent_of_the_mean_size": 27.3, "mean_absolute_difference_in_changes_between_members_as_percent_of_their_mean_size": 20.9}, "HSE06 against r²SCAN+rVV10": {"on_each_member's_sign": {"agree": 3, "disagree": 0}, "on_each_pair's_order": {"agree": 3, "disagree": 0}, "mean_difference": 1.16, "mean_absolute_difference_as_percent_of_the_mean_size": 25.0, "mean_absolute_difference_in_changes_between_members_as_percent_of_their_mean_size": 17.4}}}, {"quantity": "the crystal's ionisation energy through the film's faces, as their mean, in eV", "methods_and_checks": [{"for": ["bare"], "about": "Single points, in VASP unless another code is named, on r²SCAN+rVV10 structures that the learned potential PET-MAD searched, at 0 K with static nuclei. One-shot HSE06 is HSE06's energy and levels on r²SCAN+rVV10's orbitals, without self-consistency. The crystals' ionisation energies in HSE06, one-shot or self-consistent, against 9 from photoemission on oxides and GaN: 7% off on average (our mark is 10%), and 3 are too large in size; the changes between them are 71% off (mark 50%), and 24 of 27 go the right way. This missed our marks. A search with twice the effort, from another seed, found a lower form, by over 0.02 J/m², in 0 of 40 bare films that keep their phase. The largest gain was 0.00 J/m², or 0% of their mean surface energy. The records give the forms so found, but a film with no such start may have missed as much. One-shot gaps are wider than self-consistent ones by 10% in TiO2, 32% in CeO2, and within 5% of them in our other compounds that had both."}, {"for": ["2 × (H2O taken up) on each face"], "about": "Single points, in VASP unless another code is named, on r²SCAN+rVV10 structures that the learned potential PET-MAD searched, at 0 K with static nuclei. One-shot HSE06 is HSE06's energy and levels on r²SCAN+rVV10's orbitals, without self-consistency. The crystals' ionisation energies in HSE06, one-shot or self-consistent, against 9 from photoemission on oxides and GaN: 7% off on average (our mark is 10%), and 3 are too large in size; the changes between them are 71% off (mark 50%), and 24 of 27 go the right way. This missed our marks. A search with twice the effort, from another seed, found a lower form, by over 0.02 J/m², in 3 of 34 films with an ending or moved ions that keep their phase. The largest gain was 0.09 J/m², or 8% of their mean surface energy. The records give the forms so found, but a film with no such start may have missed as much. With hydrogen on the faces, the levels depend on which of several nearly tied arrangements is lowest. In 33 of our first 94 watered films with several forms, those within 0.1 eV of each other differed by over 0.5 eV in the vacuum's step, and by up to 1.9 eV, or 30% of an ionisation energy. One-shot gaps are wider than self-consistent ones by 10% in TiO2, 32% in CeO2, and within 5% of them in our other compounds that had both."}, {"for": ["2 × (O replaced by 2 F) on each face"], "about": "Single points, in VASP unless another code is named, on r²SCAN+rVV10 structures that the learned potential PET-MAD searched, at 0 K with static nuclei. One-shot HSE06 is HSE06's energy and levels on r²SCAN+rVV10's orbitals, without self-consistency. The crystals' ionisation energies in HSE06, one-shot or self-consistent, against 9 from photoemission on oxides and GaN: 7% off on average (our mark is 10%), and 3 are too large in size; the changes between them are 71% off (mark 50%), and 24 of 27 go the right way. This missed our marks. A search with twice the effort, from another seed, found a lower form, by over 0.02 J/m², in 3 of 34 films with an ending or moved ions that keep their phase. The largest gain was 0.09 J/m², or 8% of their mean surface energy. The records give the forms so found, but a film with no such start may have missed as much. One-shot gaps are wider than self-consistent ones by 10% in TiO2, 32% in CeO2, and within 5% of them in our other compounds that had both."}], "members": [{"member": "bare", "note": "A film that we count as having left this phase is 0.45 J/m² lower in r²SCAN+rVV10. Any faces with which it leaves its phase are passed over, so its faces needn't be those that it has at other thicknesses. It's so thin that its middle lacks one of the crystal's sorts of anion, so our marks don't show whether it keeps the crystal's polarisation, and no shift is given.", "r²SCAN+rVV10": 7.36, "one-shot HSE06": 8.12, "HSE06": 8.12}, {"member": "2 × (H2O taken up) on each face", "note": "A film that we count as having left this phase is 0.11 J/m² lower in r²SCAN+rVV10. Any faces with which it leaves its phase are passed over, so its faces needn't be those that it has at other thicknesses. The bare film that its change counts from is only metastable, 0.45 J/m² over one that has left the phase, in r²SCAN+rVV10. It's so thin that its middle lacks one of the crystal's sorts of anion, so our marks don't show whether it keeps the crystal's polarisation, and no shift is given.", "r²SCAN+rVV10": 7.01, "one-shot HSE06": 7.76, "HSE06": 7.79}, {"member": "2 × (O replaced by 2 F) on each face", "note": "A film that we count as having left this phase is 0.13 J/m² lower in r²SCAN+rVV10. Any faces with which it leaves its phase are passed over, so its faces needn't be those that it has at other thicknesses. It lies on another cut of the crystal than the one that breaks the fewest bonds, on which it ended higher or left its phase. Like films may lie on either cut, and a difference between them can be mainly due to that. The bare film that its change counts from lies on another cut of the crystal, so that change includes rearranging the film from one cut to the other. The bare film that its change counts from is only metastable, 0.45 J/m² over one that has left the phase, in r²SCAN+rVV10. It's so thin that its middle lacks one of the crystal's sorts of anion, so our marks don't show whether it keeps the crystal's polarisation, and no shift is given.", "r²SCAN+rVV10": 8.59, "one-shot HSE06": 9.34, "HSE06": 9.4}], "agreement": {"margin": 0.05, "all methods": {"on_each_member's_sign": {"agree": 3, "disagree": 0}, "on_each_pair's_order": {"agree": 3, "disagree": 0}}, "one-shot HSE06 against r²SCAN+rVV10": {"on_each_member's_sign": {"agree": 3, "disagree": 0}, "on_each_pair's_order": {"agree": 3, "disagree": 0}, "mean_difference": 0.753, "mean_absolute_difference_as_percent_of_the_mean_size": 9.8, "mean_absolute_difference_in_changes_between_members_as_percent_of_their_mean_size": 0.6}, "HSE06 against r²SCAN+rVV10": {"on_each_member's_sign": {"agree": 3, "disagree": 0}, "on_each_pair's_order": {"agree": 3, "disagree": 0}, "mean_difference": 0.783, "mean_absolute_difference_as_percent_of_the_mean_size": 10.2, "mean_absolute_difference_in_changes_between_members_as_percent_of_their_mean_size": 3.2}}}, {"quantity": "the mean surface stress, in N/m", "methods_and_checks": [{"for": ["bare"], "about": "Single points, in VASP unless another code is named, on r²SCAN+rVV10 structures that the learned potential PET-MAD searched, at 0 K with static nuclei. One-shot HSE06 is HSE06's energy and levels on r²SCAN+rVV10's orbitals, without self-consistency. It hasn't been checked against measurements. A search with twice the effort, from another seed, found a lower form, by over 0.02 J/m², in 0 of 40 bare films that keep their phase. The largest gain was 0.00 J/m², or 0% of their mean surface energy. The records give the forms so found, but a film with no such start may have missed as much."}, {"for": ["2 × (H2O taken up) on each face", "2 × (O replaced by 2 F) on each face"], "about": "Single points, in VASP unless another code is named, on r²SCAN+rVV10 structures that the learned potential PET-MAD searched, at 0 K with static nuclei. One-shot HSE06 is HSE06's energy and levels on r²SCAN+rVV10's orbitals, without self-consistency. It hasn't been checked against measurements. A search with twice the effort, from another seed, found a lower form, by over 0.02 J/m², in 3 of 34 films with an ending or moved ions that keep their phase. The largest gain was 0.09 J/m², or 8% of their mean surface energy. The records give the forms so found, but a film with no such start may have missed as much."}], "members": [{"member": "bare", "note": "A film that we count as having left this phase is 0.45 J/m² lower in r²SCAN+rVV10. Any faces with which it leaves its phase are passed over, so its faces needn't be those that it has at other thicknesses. It's so thin that its middle lacks one of the crystal's sorts of anion, so our marks don't show whether it keeps the crystal's polarisation, and no shift is given.", "r²SCAN+rVV10": -1.7}, {"member": "2 × (H2O taken up) on each face", "note": "A film that we count as having left this phase is 0.11 J/m² lower in r²SCAN+rVV10. Any faces with which it leaves its phase are passed over, so its faces needn't be those that it has at other thicknesses. The bare film that its change counts from is only metastable, 0.45 J/m² over one that has left the phase, in r²SCAN+rVV10. It's so thin that its middle lacks one of the crystal's sorts of anion, so our marks don't show whether it keeps the crystal's polarisation, and no shift is given.", "r²SCAN+rVV10": -1.32}, {"member": "2 × (O replaced by 2 F) on each face", "note": "A film that we count as having left this phase is 0.13 J/m² lower in r²SCAN+rVV10. Any faces with which it leaves its phase are passed over, so its faces needn't be those that it has at other thicknesses. It lies on another cut of the crystal than the one that breaks the fewest bonds, on which it ended higher or left its phase. Like films may lie on either cut, and a difference between them can be mainly due to that. The bare film that its change counts from lies on another cut of the crystal, so that change includes rearranging the film from one cut to the other. The bare film that its change counts from is only metastable, 0.45 J/m² over one that has left the phase, in r²SCAN+rVV10. It's so thin that its middle lacks one of the crystal's sorts of anion, so our marks don't show whether it keeps the crystal's polarisation, and no shift is given.", "r²SCAN+rVV10": 0.83}]}]}